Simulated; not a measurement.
{"formula": "DyAl3(BO3)4", "space_group": "R32", "property": "orbital make-up of the electronic states", "method": {"name": "r²SCAN, with Löwdin's projections of the states", "program": "our DFT code", "known_error": "In our tests on 61 crystals, our DFT code and VASP agreed within 0.05 eV on a centre and 1 point on a share nine times in ten, but another choice of orbitals often changes a share by 10 to 60% of itself, and typically moves a centre by 0.1 eV, or by 0.3 for an early metal's d and 0.7 for a metal's p."}, "notes": ["Our DFT code projects the states on free atoms' orbitals, made orthogonal by Löwdin's method, and our own script averages over energy, so counts and shares are approximate.", "A shell's centre is the mean energy of the middle 80% of its filled states, over all its element's atoms, and its marks are the means around their 10% and 90% points. Its count includes its share of the bonds, so a formally empty shell has one too.", "What a shell has below the lowest energy that is counted, as in the 2s bands of N, O and F, is left out, so its count can be short.", "Energies are from the valence-band top, and states are counted down to −12 eV. A shell may have gaps between its marks, so its centre is a mean and needn't be a level. Weight in a distant band can pull a mark far out, and the centre too.", "The shares of the highest filled and the lowest empty state are means over any states that are degenerate with them. Those within 0.3 eV can differ, since a flatter band nearby can outweigh that state.", "The rest of the states lies in shells that aren't named, such as most elements' outer s, or in no orbital, as between the atoms. Most metals' empty p shells aren't projected on, so their neighbours' counts and shares take in part of that weight.", "The d shell of Dy is wide enough to take in part of the neighbours' states, so its weight in the filled states can be too high.", "The remaining notes are on the crystal's structure and ground state.", "Dy is calculated as trivalent, with its 4f electrons held in the core, so their moment and levels are left out. Its PAW file is pslibrary's, regenerated with an added f projector that was set by agreement with VASP.", "The gap in r²SCAN is usually too narrow, but the 4f levels that are left out, above all Pr's and Tb's, can really lie inside a wide gap, and make the real one narrower still."], "values": {"filled_shells": {"Dy 5d": {"electrons_per_atom": 1.1, "centre_eV": -3.14, "lower_mark_eV": -6.1, "upper_mark_eV": -1.2}, "Al 3p": {"electrons_per_atom": 0.7, "centre_eV": -4.47, "lower_mark_eV": -7.0, "upper_mark_eV": -1.8}, "B 2p": {"electrons_per_atom": 1.0, "centre_eV": -4.72, "lower_mark_eV": -6.5, "upper_mark_eV": -2.4}, "O 2p": {"electrons_per_atom": 5.0, "centre_eV": -2.97, "lower_mark_eV": -6.5, "upper_mark_eV": -0.6}}, "shares_within_0.3_eV_of_the_valence_band_top_percent": {"O 2p": 96, "B 2p": 1, "Dy 5d": 1, "the rest": 1}, "shares_within_0.3_eV_of_the_conduction_band_bottom_percent": {"Dy 5d": 73, "B 2p": 14, "O 2p": 8, "Al 3p": 1, "the rest": 4}, "shares_of_the_highest_filled_state_percent": {"O 2p": 96, "B 2p": 1, "Dy 5d": 1, "the rest": 1}, "shares_of_the_lowest_empty_state_percent": {"Dy 5d": 62, "B 2p": 22, "O 2p": 9, "Al 3p": 2, "the rest": 6}}, "structure": {"cell": {"a": 9.283, "c": 7.219}, "sites": [["Dy", "3a", 0, 0, 0], ["Al", "9d", 0.5557, 0, 0], ["B", "3b", 0, 0, 0.5], ["B", "9e", 0.4431, 0, 0.5], ["O", "9e", 0.5914, 0, 0.5], ["O", "9e", 0.8512, 0, 0.5], ["O", "18f", 0.0331, 0.2169, 0.1879]], "relaxed_in": "r²SCAN", "starting_structure": "a measured one from the Crystallography Open Database"}, "ground_state": {"method": "r²SCAN", "program": "our DFT code", "energy_above_hull_meV_per_atom": 0, "magnetic_order_without_4f_moments": "none"}, "run_times": {"this_property": ["Our DFT code, r²SCAN single point with density of states (20 atoms, 5×5×5 k-mesh, 11×11×11 k-mesh for the density of states): 21 s on 16 vCPUs (AMD EPYC)."]}}